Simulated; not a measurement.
{"title": "CH₃* + H* → CH₂* + H₂(g), at two bonded surface atoms (In–CH₃ and N–H) on InN(10-10)", "sort": "elimination from an adsorbed fragment", "process": "epitaxy on InN from the vapour, or its doping, pretreatment or contamination", "equation": "CH₃* + H* → CH₂* + H₂(g)", "surface": "InN(10-10): the unreconstructed m-plane. It is clean but for the reacting site. The site is two bonded surface atoms (In and N), of which the first bears CH₃ and the second H. In the equation, * marks a group on the surface.", "series": [{"series": "elimination from an adsorbed fragment, as the crystal changes (reaction: CH₃* + H* → CH₂* + H₂(g); face: (10-10); cover of the other sites: none; site: two bonded surface atoms)", "what_changes": "the crystal", "here": "InN, at two bonded surface atoms (In–CH₃ and N–H)"}, {"series": "elimination from an adsorbed fragment, as the reaction changes (crystal: InN; face: (10-10); cover of the other sites: none; site: two bonded surface atoms)", "what_changes": "the reaction", "here": "CH₃* + H* → CH₂* + H₂(g), at two bonded surface atoms (In–CH₃ and N–H)"}], "method": {"slab": "The slab has 6 atomic layers, and was built at the bulk's r²SCAN+rVV10 lattice constants. Its lowest two layers are held, as is the underside's ending of H. The top's reconstruction and cover were chosen, and weren't tested against others. For this record DFT relaxed all but the 48 held atoms of the slab's 117 (In₄₈CH₂₀N₄₈), in a periodic cell of 14.15 by 11.41 Å at 90° (1.61 nm²) that is 25 Å high.", "dft": "Plane-wave PAW DFT in our DFT code, with a cutoff of 510 eV (around which the plane waves fade out), a 2×2 mesh of k-points shifted from Γ by 0.5 and 0.5 of a step, Gaussian smearing of 0.02 eV and a dipole correction. Each gas is one molecule in a box, at the same cutoff. Structures were converged on r²SCAN+rVV10's own forces, to 0.03 eV/Å unless a doubt says otherwise, by our optimiser, in which a learned potential only chooses the next point. Each energy is then a single point with a search for lower electronic states, magnetic ones included. The values in HSE06-D3(BJ), rev-vdW-DF2 and RPBE are such single points on r²SCAN+rVV10's structures, and not those methods' own minima or saddles. RPBE has no dispersion term, so can put a state that dispersion binds, as it does a large adsorbed molecule, far too high.", "search": "Paths were searched with the potential PET-MAD (PET-MAD-S 1.6, learned from r²SCAN without spin), with D3(BJ) added. From 6 choices of reacting atoms it relaxed 112 poses with the bonds half made, tried to climb from 17 of them to saddles, and drove the bonds from 10 other starts, and found 10 paths, repeats included. The choices were of these sorts: the group's H leaves with the other site's H; the group's H leaves with the other site's H, and its C atom bonds to that site. One of the lowest paths was then tried in DFT. Each saddle has a negative curvature in DFT, and was followed down on both sides. A lower path, or another reaction altogether, may exist.", "zero_point_terms": "They are harmonic, from the vibrations of 9 atoms at and around the reacting bonds, with all the others held. Each is for r²SCAN+rVV10's own states, and needn't suit a method whose value is between others.", "warnings": "The optimiser's points go through the program's interface for dynamics, which can warn of a trajectory's energy whenever the search jumps to an unrelated structure. A real change of electronic state at a given structure shows against its single point, and is then listed as a doubt."}, "known_errors": ["This sort of step hasn't been checked against measurements. Where 17 of our saddles' energies from the gas were set against experiments, mostly for small molecules on silicon and metals, r²SCAN+rVV10 was off by 0.38 eV on average (70% of their mean size), and too low in 16. On the same structures the error was 0.30 eV (55%) in rev-vdW-DF2, 0.28 eV (51%) in RPBE.", "In 94 random steps of this kind, a second search with two to four times the tries found a path more than 0.1 eV lower, or one with no barrier, in 6, where barriers averaged 1.0 eV. Six slower ones hadn't ended, and neither search can find a mechanism that wasn't among its routes.", "On our structures, mostly of non-metals, VASP's single points repeated 133 of r²SCAN+rVV10's barriers to 0.008 eV on average (1% of their mean size), and 159 reaction energies to 0.012 eV (1%). A finer k-mesh moved such values by under 0.01 eV on average (under 1%), and by 0.17 eV at most.", "Energies are electronic ones, extrapolated to no smearing, with no zero-point, thermal or entropy terms and no spin–orbit coupling. They hold for this slab and coverage, and the slab's size wasn't varied for this case."], "doubts": ["Some of these results are doubtful; see the notes after them."], "reacting_bonds": {"site_and_mechanism": "the group's H leaves with the other site's H, and its C atom bonds to that site", "bonds_to_form": ["H117–H113", "C114–N6"], "bonds_to_break": ["C114–H117", "N6–H113"]}, "outcome": "Three saddles were found on the path.", "values": [{"quantity": "barrier", "definition": "The energy of saddle 1 less that of the surface before the step. It's the path's largest rise from a minimum to a later saddle.", "eV": {"r²SCAN+rVV10": 3.5, "HSE06-D3(BJ)": 3.82, "rev-vdW-DF2": 3.06, "RPBE": 3.17}, "agreement": "The slab's 3 methods with dispersion span 0.76 eV, or 22% of r²SCAN+rVV10's value.", "zero_point_term_to_add_eV": {"r²SCAN+rVV10": -0.04}}, {"quantity": "reverse barrier", "definition": "The energy of saddle 1 less that of intermediate 3. It's the largest such rise on the way back from the path's end.", "eV": {"r²SCAN+rVV10": 2.18, "HSE06-D3(BJ)": 2.49, "rev-vdW-DF2": 1.85, "RPBE": 1.8}, "agreement": "The slab's 3 methods with dispersion span 0.64 eV, or 29% of r²SCAN+rVV10's value.", "zero_point_term_to_add_eV": {"r²SCAN+rVV10": 0.01}}, {"quantity": "reaction energy, with further reactions", "definition": "The energy of the products apart less that of the surface before the step. It's negative where the step releases energy. The surface after was relaxed from this path's end, and may not be in its lowest form. It isn't that of the equation as written, since other bonds have changed too (in the surface after the step, In2–C114 parted).", "eV": {"r²SCAN+rVV10": 2.17, "HSE06-D3(BJ)": 2.37, "rev-vdW-DF2": 1.73, "RPBE": 1.73}, "agreement": "The slab's 3 methods with dispersion agree on the sign, and span 0.64 eV, or 29% of r²SCAN+rVV10's value. RPBE, without dispersion, has the same sign as r²SCAN+rVV10.", "zero_point_term_to_add_eV": {"r²SCAN+rVV10": -0.27}}, {"quantity": "reaction energy before anything leaves, with further reactions", "definition": "The energy of the path's end less that of the surface before the step. It isn't that of the equation as written, since other bonds have changed too (in the path's end, In2–C114 parted).", "eV": {"r²SCAN+rVV10": 2.08, "HSE06-D3(BJ)": 2.26, "rev-vdW-DF2": 1.67, "RPBE": 1.78}, "agreement": "The slab's 3 methods with dispersion agree on the sign, and span 0.59 eV, or 28% of r²SCAN+rVV10's value. RPBE, without dispersion, has the same sign as r²SCAN+rVV10.", "zero_point_term_to_add_eV": {"r²SCAN+rVV10": -0.2}}, {"quantity": "desorption energy of what leaves, with further reactions", "definition": "The energy of the products apart less that of the path's end. It includes the surface's relaxation afterwards, and no barrier to it was searched for. It isn't that of the equation as written, since other bonds have changed too (in the surface after the step, In2–C114 parted; in the path's end, In2–C114 parted).", "eV": {"r²SCAN+rVV10": 0.09, "HSE06-D3(BJ)": 0.11, "rev-vdW-DF2": 0.06, "RPBE": -0.05}, "agreement": "The slab's 3 methods with dispersion agree on the sign, and span 0.05 eV. RPBE, without dispersion, has the opposite sign to r²SCAN+rVV10.", "zero_point_term_to_add_eV": {"r²SCAN+rVV10": -0.07}}], "rate_constants": {"about": "log₁₀ of rates in s⁻¹ over one saddle at one site, by harmonic transition-state theory. Each takes its method's energies, and r²SCAN+rVV10's quantum vibrations of the atoms that the zero-point terms cover, with those under 50 cm⁻¹ raised to that. The spread is that of the methods with dispersion. It isn't the whole error, since tunnelling, other paths, anharmonic motion and the other atoms' entropy are left out. None is given where a barrier is too low for the theory, or from a molecule that the method binds by under 3kT. They haven't been checked against measurements, and aren't rates of growth or etching.", "tables": [{"of": "From the surface before the step over saddle 1.", "rates": [{"celsius": 400, "log10_per_second": {"r²SCAN+rVV10": -12.4, "HSE06-D3(BJ)": -14.8, "rev-vdW-DF2": -9.1, "RPBE": -9.9}, "spread_in_decades": 5.7}, {"celsius": 550, "log10_per_second": {"r²SCAN+rVV10": -7.6, "HSE06-D3(BJ)": -9.5, "rev-vdW-DF2": -4.9, "RPBE": -5.6}, "spread_in_decades": 4.6}, {"celsius": 700, "log10_per_second": {"r²SCAN+rVV10": -4.3, "HSE06-D3(BJ)": -5.9, "rev-vdW-DF2": -2.0, "RPBE": -2.6}, "spread_in_decades": 3.9}]}, {"of": "Backwards from intermediate 3 over saddle 1. The molecule can desorb instead, so this doesn't rank gases by how readily they react.", "rates": [{"celsius": 400, "log10_per_second": {"r²SCAN+rVV10": -2.2, "HSE06-D3(BJ)": -4.5, "rev-vdW-DF2": 0.3, "RPBE": null}, "spread_in_decades": 4.8}, {"celsius": 550, "log10_per_second": {"r²SCAN+rVV10": 0.9, "HSE06-D3(BJ)": -1.0, "rev-vdW-DF2": 2.9, "RPBE": null}, "spread_in_decades": 3.9}, {"celsius": 700, "log10_per_second": {"r²SCAN+rVV10": 3.0, "HSE06-D3(BJ)": 1.4, "rev-vdW-DF2": 4.7, "RPBE": null}, "spread_in_decades": 3.3}]}]}, "notes": ["Where two minima follow each other on the path, the saddle between them wasn't located. They can differ in conformation or in bonding."], "states": {"about": "All of these are r²SCAN+rVV10's, unless a key names another method. An atom's number is its place in the cell, and a bonded neighbour is any atom within about 1.3 times the sum of the covalent radii, which at a saddle can be a mere contact. Energies count from the surface before the step, with any arriving gas far away. An imaginary wavenumber is from DFT's curvature along a direction that the optimiser's model gave, so its size is a lower limit. Stiff vibrations are the harmonic ones above 1300 cm⁻¹, of the atoms around the reacting bonds alone. A slab's gap and edges are those of the whole thin slab at its k-points, surface states and underside included, so they aren't the material's own. Those points omit Γ, so they can overstate even the slab's gap, and serve only to compare states. Where a molecule has no bound empty level, its LUMO is a state of its box. The dipole is the whole cell's, and is positive where its positive end is on top.", "in_order": [{"state": "the surface before the step", "is": "a minimum", "energy_eV": 0.0, "lengths_Å": {"H117–H113": 4.17, "C114–N6": 3.64, "C114–H117": 1.09, "N6–H113": 1.02}, "stiff_vibrations_per_cm": [1446, 1448, 3030, 3121, 3127, 3428], "bonded_neighbours_Å": {"N6": "H113 1.02, In26 2.15, In27 2.15, In2 2.20", "H113": "N6 1.02", "C114": "H116 1.09, H117 1.09, H115 1.09, In2 2.16", "H117": "C114 1.09"}, "bader_charges_e": {"N6": -1.42, "H113": 0.34, "C114": -0.37, "H117": 0.01}, "gap_eV": {"r²SCAN+rVV10": 1.22, "HSE06-D3(BJ)": 1.84}, "band_edges_from_the_vacuum_eV": {"r²SCAN+rVV10": {"highest_filled": -5.35, "lowest_empty": -4.13}, "HSE06-D3(BJ)": {"highest_filled": -5.7, "lowest_empty": -3.86}}, "dipole_e_Å": 0.57}, {"state": "the path's start", "is": "a minimum", "energy_eV": 0.0, "lengths_Å": {"H117–H113": 3.37, "C114–N6": 3.58, "C114–H117": 1.09, "N6–H113": 1.02}}, {"state": "saddle 1", "is": "a saddle", "energy_eV": 3.5, "lengths_Å": {"H117–H113": 2.17, "C114–N6": 2.03, "C114–H117": 1.08, "N6–H113": 1.03}, "angles_deg": {"C114–H117–H113": 74, "N6–H113–H117": 84, "H117–C114–N6": 89, "H113–N6–C114": 81}, "imaginary_wavenumber_per_cm": 764, "stiff_vibrations_per_cm": [1434, 1470, 3073, 3176, 3217, 3350], "bonded_neighbours_Å": {"N6": "H113 1.03, In27 2.22, In26 2.25, In2 2.56", "H113": "N6 1.03", "C114": "H115 1.08, H117 1.08, H116 1.08, In2 2.63", "H117": "C114 1.08"}, "bader_charges_e": {"N6": -1.18, "H113": 0.32, "C114": -0.07, "H117": 0.06}, "gap_eV": {"r²SCAN+rVV10": 0.54, "HSE06-D3(BJ)": 0.74}, "dipole_e_Å": 0.93, "other_bonds_since_the_reactants": "In2–C114 parted"}, {"state": "intermediate 1", "is": "a minimum", "energy_eV": 1.38, "lengths_Å": {"H117–H113": 2.32, "C114–N6": 1.48, "C114–H117": 1.09, "N6–H113": 1.02}, "other_bonds_since_the_reactants": "In2–N14 formed, and In2–N6 and In2–C114 parted"}, {"state": "intermediate 2", "is": "a minimum", "energy_eV": 1.38, "lengths_Å": {"H117–H113": 2.11, "C114–N6": 1.49, "C114–H117": 1.09, "N6–H113": 1.01}, "other_bonds_since_the_reactants": "In2–N14 formed, and In2–N6 and In2–C114 parted"}, {"state": "saddle 2", "is": "a saddle", "energy_eV": 2.84, "lengths_Å": {"H117–H113": 1.9, "C114–N6": 1.51, "C114–H117": 1.1, "N6–H113": 1.45}, "angles_deg": {"C114–H117–H113": 83, "N6–H113–H117": 78, "H117–C114–N6": 109, "H113–N6–C114": 89}, "imaginary_wavenumber_per_cm": 1201, "stiff_vibrations_per_cm": [1421, 1469, 1497, 2945, 3020, 3060], "bonded_neighbours_Å": {"N6": "C114 1.51, In27 2.27, In26 2.27, In2 2.32", "H113": "In10 1.92", "C114": "H116 1.09, H115 1.09, H117 1.10, N6 1.51", "H117": "C114 1.10"}, "bader_charges_e": {"N6": -1.22, "H113": -0.05, "C114": 0.28, "H117": 0.01}, "gap_eV": {"r²SCAN+rVV10": 0.77, "HSE06-D3(BJ)": 1.13}, "dipole_e_Å": 0.7, "other_bonds_since_the_reactants": "In10–H113 formed, and In2–C114 parted"}, {"state": "intermediate 3", "is": "a minimum", "energy_eV": 1.32, "lengths_Å": {"H117–H113": 1.96, "C114–N6": 1.49, "C114–H117": 1.09, "N6–H113": 3.63}, "stiff_vibrations_per_cm": [1445, 1484, 1514, 1728, 2962, 3020, 3054], "bonded_neighbours_Å": {"N6": "C114 1.49, In2 2.13, In26 2.21, In27 2.21", "H113": "In10 1.74", "C114": "H117 1.09, H116 1.10, H115 1.10, N6 1.49", "H117": "C114 1.09"}, "bader_charges_e": {"N6": -1.33, "H113": -0.37, "C114": 0.3, "H117": 0.03}, "gap_eV": {"r²SCAN+rVV10": 0.9, "HSE06-D3(BJ)": 1.51}, "dipole_e_Å": 0.54, "other_bonds_since_the_reactants": "In10–H113 formed, and In2–C114 parted"}, {"state": "saddle 3", "is": "a saddle", "energy_eV": 2.96, "lengths_Å": {"H117–H113": 0.88, "C114–N6": 1.43, "C114–H117": 1.57, "N6–H113": 2.76}, "angles_deg": {"C114–H117–H113": 153, "N6–H113–H117": 49, "H117–C114–N6": 99, "H113–N6–C114": 60}, "imaginary_wavenumber_per_cm": 789, "stiff_vibrations_per_cm": [1448, 2166, 3018, 3126], "bonded_neighbours_Å": {"N6": "C114 1.43, In26 2.15, In27 2.15, In2 2.22", "H113": "H117 0.88, In10 2.13", "C114": "H116 1.09, H115 1.09, N6 1.43, In2 2.41", "H117": "H113 0.88"}, "bader_charges_e": {"N6": -1.36, "H113": -0.21, "C114": 0.07, "H117": 0.11}, "gap_eV": {"r²SCAN+rVV10": 0.69, "HSE06-D3(BJ)": 1.06}, "dipole_e_Å": 0.66, "other_bonds_since_the_reactants": "In10–H113 formed"}, {"state": "the path's end", "is": "a minimum", "energy_eV": 2.08, "lengths_Å": {"H117–H113": 0.75, "C114–N6": 1.29, "C114–H117": 2.94, "N6–H113": 3.82}, "stiff_vibrations_per_cm": [1419, 1556, 2989, 3067, 4332], "bonded_neighbours_Å": {"N6": "C114 1.29, In26 2.16, In27 2.16", "H113": "H117 0.75", "C114": "H115 1.09, H116 1.09, N6 1.29", "H117": "H113 0.75"}, "bader_charges_e": {"N6": -1.42, "H113": 0.01, "C114": 0.62, "H117": -0.01}, "gap_eV": {"r²SCAN+rVV10": 0.72, "HSE06-D3(BJ)": 1.03}, "dipole_e_Å": 0.71, "other_bonds_since_the_reactants": "In2–N6 and In2–C114 parted"}, {"state": "the surface after the step", "is": "a minimum", "lengths_Å": {"C114–N6": 1.29}, "stiff_vibrations_per_cm": [1425, 1559, 2995, 3075], "bonded_neighbours_Å": {"N6": "C114 1.29, In26 2.16, In27 2.16", "C114": "H115 1.09, H116 1.09, N6 1.29"}, "bader_charges_e": {"N6": -1.42, "C114": 0.63}, "gap_eV": {"r²SCAN+rVV10": 0.71, "HSE06-D3(BJ)": 1.01}, "band_edges_from_the_vacuum_eV": {"r²SCAN+rVV10": {"highest_filled": -4.7, "lowest_empty": -3.99}, "HSE06-D3(BJ)": {"highest_filled": -4.74, "lowest_empty": -3.72}}, "dipole_e_Å": 0.66, "other_bonds_since_the_reactants": "In2–N6 and In2–C114 parted"}, {"state": "the leaving gas", "is": "a molecule of H₂", "lengths_Å": {"H117–H113": 0.74}, "stiff_vibrations_per_cm": [4431], "bonded_neighbours_Å": {"H113": "H117 0.74", "H117": "H113 0.74"}, "bader_charges_e": {"H113": 0.0, "H117": 0.0}, "homo_lumo_gap_eV": {"r²SCAN+rVV10": 10.91, "HSE06-D3(BJ)": 11.49}}]}, "structures": {"about": "Positions in Å of the reacting groups and the atoms that hold them, with the vacuum along +z. The slab is periodic in its plane, so two bonded atoms may be printed a cell apart. The minima and saddles are r²SCAN+rVV10's.", "the path's start": "In2 5.31 2.77 14.98; N6 5.31 4.96 14.75; In10 5.31 8.73 14.50; In26 3.50 5.65 13.82; In27 7.11 5.65 13.82; H113 5.31 5.30 15.71; C114 5.29 2.23 17.08; H115 4.40 2.65 17.56; H116 5.27 1.15 17.16; H117 6.17 2.63 17.58", "saddle 1": "In2 5.29 2.57 14.95; N6 5.33 5.13 14.98; In10 5.31 8.78 14.53; In26 3.47 5.63 13.83; In27 7.14 5.66 13.83; H113 5.27 6.00 15.52; C114 5.56 4.36 16.85; H115 4.66 4.85 17.20; H116 5.66 3.39 17.31; H117 6.48 4.93 16.96", "saddle 2": "In2 5.31 2.96 14.54; N6 5.31 5.23 15.03; In10 5.31 8.52 14.85; In26 3.42 5.73 13.86; In27 7.19 5.73 13.86; H113 5.31 6.65 15.28; C114 5.31 4.98 16.52; H115 4.41 4.44 16.85; H116 6.20 4.44 16.85; H117 5.31 5.95 17.04", "saddle 3": "In2 5.31 2.77 14.75; N6 5.31 4.98 14.65; In10 5.31 8.57 14.78; In26 3.47 5.69 13.79; In27 7.15 5.69 13.79; H113 5.31 7.15 16.37; C114 5.31 4.78 16.07; H115 4.37 4.61 16.60; H116 6.24 4.61 16.60; H117 5.31 6.28 16.53", "the path's end": "In2 5.31 2.11 15.29; N6 5.31 5.28 14.86; In10 5.31 8.81 14.53; In26 3.46 5.70 13.82; In27 7.15 5.70 13.82; H113 5.54 8.23 17.28; C114 5.31 4.76 16.05; H115 4.38 4.62 16.61; H116 6.24 4.62 16.61; H117 5.56 7.52 17.04"}, "notes_on_the_results": {"doubts": ["By intermediate 1, In2–C114 parted too. The equation doesn't show that, and the energies include it."]}, "run_times": ["relaxations with the learned potential PET-MAD and D3(BJ) (117 atoms): 24 s on 8 vCPUs (AMD EPYC).", "search for the step's paths with the learned potential PET-MAD and D3(BJ) (117 atoms): 2,591 s on 16 vCPUs (Intel Xeon).", "r²SCAN+rVV10 relaxation in our DFT code, with the learned potential PET-MAD choosing the steps, 2 runs (115 to 117 atoms): 99 to 261 s each on 16 vCPUs (Intel Xeon).", "r²SCAN+rVV10 single point in our DFT code, with a search for lower electronic states, 10 runs (115 to 117 atoms): 161 to 886 s each on 16 vCPUs (AMD EPYC, Intel Xeon, Intel Xeon 6975P-C).", "r²SCAN+rVV10 search for saddles and their ends in our DFT code, with the learned potential PET-MAD choosing the steps (117 atoms): 3,157 s on 16 vCPUs (Intel Xeon).", "r²SCAN+rVV10 relaxation of a molecule in our DFT code, with the learned potential PET-MAD choosing the steps (2 atoms): 25 s on 8 vCPUs (Intel Xeon).", "r²SCAN+rVV10 single point of a molecule in our DFT code, with a search for lower electronic states (2 atoms): 35 s on 8 vCPUs (Intel Xeon).", "rev-vdW-DF2 single point of a molecule in our DFT code, with a search for lower electronic states (2 atoms): 20 s on 8 vCPUs (Intel Xeon).", "RPBE single point of a molecule in our DFT code, with a search for lower electronic states (2 atoms): 8 s on 8 vCPUs (AMD EPYC 9755).", "HSE06-D3(BJ) single point of a molecule in our DFT code, with a search for lower electronic states (2 atoms): 17 s on 8 vCPUs (Intel Xeon).", "rev-vdW-DF2 single point in our DFT code, with a search for lower electronic states, 2 runs (117 atoms): 267 to 353 s each on 16 vCPUs (AMD EPYC 9755, Intel Xeon).", "RPBE single point in our DFT code, with a search for lower electronic states, 2 runs (117 atoms): 161 to 428 s each on 16 vCPUs (AMD EPYC, Intel Xeon Platinum 8259CL).", "HSE06-D3(BJ) single point in our DFT code, with a search for lower electronic states, 2 runs (117 atoms): 880 to 1,108 s each on 16 vCPUs (AMD EPYC).", "rev-vdW-DF2 single points on 5 structures in our DFT code, with a search for lower electronic states (117 atoms): 920 s on 16 vCPUs (AMD EPYC).", "RPBE single points on 5 structures in our DFT code, with a search for lower electronic states (117 atoms): 1,099 s on 16 vCPUs (Intel Xeon).", "HSE06-D3(BJ) single points on 5 structures in our DFT code, with a search for lower electronic states (117 atoms): 165 s on one H100.", "r²SCAN+rVV10 force constants by finite differences in our DFT code, 7 runs (115 to 117 atoms): 873 to 1,858 s each on 16 vCPUs (AMD EPYC, Intel Xeon, Intel Xeon 6975P-C).", "r²SCAN+rVV10 force constants by finite differences in our DFT code (2 atoms): 47 s on 8 vCPUs (AMD EPYC 9755)."]}